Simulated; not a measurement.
{"formula": "Cd2FeSbO6", "space_group": "R3", "property": "relaxed structure and formation energy", "method": {"name": "r²SCAN+U (U = 2.5 eV on Fe)", "program": "dft", "known_error": "On oxides and halides with a U in our tests, it missed measured formation enthalpies by 0.03 eV per atom and volumes by 1% on average. Its competing phases and elements may have used any of our builds. Put on one zero, their energies agreed within 0.13 meV per atom in nine of ten, but about one magnetic run in fifty ended in another state."}, "notes": ["A learned potential took the relaxation's first steps, and DFT finished it. No distortion of lower symmetry was looked for, except any that an order of spins or orbitals brings, so the crystal may be unstable against one.", "The values with spin–orbit coupling rest on a further run, with no atom moved and the spins started along c. All the others leave it out.", "The hull is built from a list of measured and predicted phases of these elements, in the same method. Most of those were relaxed by a learned potential and then loosely by DFT, which in a few left the potential's cell as it was.", "The energies of the metals with a U, and of O₂, F₂ and Cl₂, each have a shift that is fitted to measured formation enthalpies.", "A label such as Cd1 counts that element's sites, in the structure's order.", "The formation energy is relative to hcp Cd, Fe's fitted energy, rhombohedral Sb and O₂'s fitted energy.", "Its gap is called direct or indirect in the zone of the magnetic cell, which is twice as large as the crystal's primitive cell and folds its bands.", "In our tests on oxides, the gap in r²SCAN with a U missed measured ones by 0.5 eV on average, and was about as often too wide as too narrow.", "r²SCAN+U can choose the wrong magnetic order, or give one to a crystal that really has none."], "structure": {"cell": {"a": 5.355, "c": 14.949}, "sites": [["Cd", "3a", 0, 0, 0], ["Cd", "3a", 0, 0, 0.2687], ["Fe", "3a", 0, 0, 0.4789], ["Sb", "3a", 0, 0, 0.7892], ["O", "9b", 0.0103, 0.623, 0.0563], ["O", "9b", 0.0544, 0.3557, 0.5394]], "relaxed_in": "r²SCAN+U (U = 2.5 eV on Fe)", "before_relaxation": {"source": "a calculated one, made by putting other elements into a structure from the Materials Project or the Crystallography Open Database and relaxing it with the learned potential PET-OMat", "space_group": "R3", "cell": {"a": 5.428, "c": 15.132}, "sites": [["Cd", "3a", 0, 0, 0], ["Cd", "3a", 0, 0, 0.2659], ["Fe", "3a", 0, 0, 0.4761], ["Sb", "3a", 0, 0, 0.7889], ["O", "9b", 0.0115, 0.6237, 0.0559], ["O", "9b", 0.0549, 0.354, 0.5383]]}}, "values": {"formation_energy_eV_per_atom": -1.597, "energy_above_hull_meV_per_atom": 0, "band_gap_eV": 1.86, "gap_is_direct": true, "least_direct_gap_eV": 1.86, "density_g_per_cm3": 6.69, "volume_Å3_per_atom": 12.38, "magnetic_order": "antiferromagnetic", "kind_of_order_is_decided_in_this_method": true, "net_moment_μB_per_formula_unit": 0.0, "formation_energy_with_spin_orbit_eV_per_atom": -1.592, "band_gap_with_spin_orbit_eV": 1.86, "dimensions_of_bonding": 3, "is_polar": true, "nearest_neighbours_Å": {"Sb–O": 1.98, "Fe–O": 1.99, "Cd–O": 2.21}, "neighbours": {"Cd1": "6 O (3 at 2.21 and 3 at 2.48 Å) [CdO₆ octahedron, uneven bonds, angles 67 to 106°]", "Cd2": "6 O (3 at 2.23 and 3 at 2.43 Å) [CdO₆ octahedron, angles 71 to 104°]", "Fe": "6 O (3 at 1.99 and 3 at 2.10 Å) [FeO₆ octahedron, angles 78 to 101°]", "Sb": "6 O (3 at 1.98 and 3 at 2.02 Å) [SbO₆ octahedron, angles 81 to 97°]", "O1": "1 Sb at 1.98 Å, 1 Fe at 2.10 Å and 2 Cd at 2.21 and 2.43 Å", "O2": "1 Fe at 1.99 Å, 1 Sb at 2.02 Å and 2 Cd at 2.23 and 2.48 Å"}, "shortest_distances_of_other_pairs_Å": {"Fe–Sb": 3.11, "Cd–Fe": 3.14, "Cd–Sb": 3.15, "Cd–Cd": 3.24}, "lowest_mixture_of_other_formulas": [{"formula": "Cd2Sb2O7", "space_group": "Fd-3m", "share_of_atoms": 0.55, "formation_energy_eV_per_atom": -1.641, "structure_is_from": "the Materials Project"}, {"formula": "Fe2O3", "space_group": "R-3c", "share_of_atoms": 0.25, "formation_energy_eV_per_atom": -1.703, "structure_is_from": "the Materials Project"}, {"formula": "CdO", "space_group": "Fm-3m", "share_of_atoms": 0.2, "formation_energy_eV_per_atom": -1.331, "structure_is_from": "the Materials Project"}], "energy_above_that_mixture_meV_per_atom": -3}, "notes_on_the_results": {"notes": ["Through its 6 O, Cd1 shares a face with 1 Sb, edges with 3 Cd, and corners with 6 Fe and 3 Sb. Through its 6 O, Cd2 shares a face with 1 Fe, edges with 3 Cd, and corners with 3 Fe and 6 Sb. Through its 6 O, Fe shares a face with 1 Cd, edges with 3 Sb, and corners with 9 Cd. Through its 6 O, Sb shares a face with 1 Cd, edges with 3 Fe, and corners with 9 Cd.", "Another structure of this formula, one from Alexandria in space group P2_1/c, lies 11 meV per atom above the crystal.", "Occupations of the d shells' natural orbitals, out of 1 for each spin, with U = 2.5 eV on Fe: Fe, majority 1.00 × 3, 0.99 × 2 and minority 0.26 × 2, 0.09 × 2, 0.08."]}, "run_times": {"relaxation_and_ground_state": ["r²SCAN+U single point, 9 runs (spin-polarised): from 9 s (10 atoms, 98 k-points) to 1.9 min (20 atoms, 200 k-points) on 4 vCPUs, summing to 3.9 min.", "r²SCAN+U relaxation (10 atoms, 81 k-points, spin-polarised, 6 steps): 13 s on 4 vCPUs (AMD EPYC 9R45).", "r²SCAN+U single point (10 atoms, 4×4×4 k-mesh, light settings): 10 s on 4 vCPUs (Intel Xeon 6975P-C).", "r²SCAN+U single point with band energies (20 atoms, 200 k-points, bands at 154 k-points, spin-polarised): 53 s on 16 vCPUs (AMD EPYC).", "r²SCAN+U single point with band energies, 2 runs (20 atoms, spin-polarised): 20 s (24 k-points, bands at 14 k-points) and 3.0 min (200 k-points, bands at 29 k-points) on 4 vCPUs.", "r²SCAN+U+SOC single point with band energies (20 atoms, 24 k-points, bands at 14 k-points): 2.2 min on 4 vCPUs (Intel Xeon Platinum 8375C).", "Together these used 53 vCPU-minutes."]}}